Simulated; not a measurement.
{"formula": "CuMnAsO6", "space_group": "P-31c", "property": "magnetic ground state among collinear orders", "method": {"name": "r²SCAN+U (U = 3 eV on Cu and 1.7 eV on Mn)", "program": "dft", "known_error": "On oxides and halides with a U in our tests, it told rightly whether a magnet has a net moment or is an antiferromagnet in 158 of 184, missed measured ordered moments by 0.3 μB on average, and gave an order to 10 of 11 that really have none. Its competing phases and elements may have used one too. Put on one zero, their energies agreed within 0.13 meV per atom in nine of ten, but about one magnetic run in fifty ended in another state."}, "notes": ["The moments are spins alone, and a site's is that within a sphere whose radius is about 0.4 of its atom's shortest bond.", "The polarisation is averaged over about 0.1 eV."], "caution": "Some of these results are doubtful; see the notes after them.", "values": {"magnetic_order": "ferrimagnetic", "kind_of_order_is_decided_in_this_method": true, "net_moment_μB_per_formula_unit": 1.0, "magnetisation_T": 0.14, "site_moments_μB": {"Cu": -0.96, "Mn": 2.5, "O": -0.15}, "spin_polarisation_at_fermi_level_percent": 100, "whole_band_gap_of_the_insulating_spin_eV": 2.9, "list_of_orders": [{"order": "the ground state's order (spins opposed in all of the Cu–Mn pairs at 3.50 Å, none of the Cu–Cu pairs at 4.25 Å and none of the Mn–Mn pairs at 5.08 Å)", "energy_meV_per_magnetic_atom": -64}, {"order": "spins opposed in 2/3 of the Cu–Mn pairs at 3.50 Å, none of the Cu–Cu pairs at 4.25 Å and 2/3 of the Mn–Mn pairs at 5.08 Å", "energy_meV_per_magnetic_atom": -48}, {"order": "spins opposed in half of the Cu–Mn pairs at 3.50 Å, all of the Cu–Cu pairs at 4.25 Å and all of the Mn–Mn pairs at 5.08 Å", "energy_meV_per_magnetic_atom": -43}, {"order": "parallel spins", "energy_meV_per_magnetic_atom": 0}]}, "structure": {"cell": {"a": 4.797, "c": 8.563}, "sites": [["Cu", "2b", 0, 0, 0], ["Mn", "2c", "1/3", "2/3", 0.25], ["As", "2d", "2/3", "1/3", 0.25], ["O", "12i", 0.0079, 0.3601, 0.6316]], "relaxed_in": "r²SCAN+U (U = 3 eV on Cu and 1.7 eV on Mn)", "starting_structure": "a calculated one from the Alexandria database"}, "ground_state": {"method": "r²SCAN+U", "program": "dft", "energy_above_hull_meV_per_atom": 112}, "notes_on_the_results": {"notes": ["By their coarse meshes of k-points, the list's energies can be several meV off.", "Spins are opposed in all of the Cu–Mn pairs at 3.50 Å and in none of the Cu–Cu pairs at 4.28 Å.", "This is the lowest state found from 14 collinear starts. The list's distances and energies, per Cu or Mn atom, are from rougher runs with fewer k-points, on the structure relaxed from parallel spins. With the two compared states relaxed and with the full k-points, this state lies 70 meV per Cu or Mn atom below parallel spins. The list leaves out further states, from −39 up.", "The Cu and Mn ions lie on a symmetry axis and, by a rough count from the net moment, may have their d level partly filled, and no run started from a Jahn–Teller distortion that alternates from ion to ion. So r²SCAN+U could have missed a gap that needs such a distortion, or an order of the orbitals or charges.", "The electrons with a U may settle in several states, and this is the lowest that a search found in this cell.", "It is a half-metal, with its gap in the minority spin.", "The crystal comes out as a metal with its U, which suits insulators: a U favours moments, and an order of charges or orbitals that would open a gap can be missed."]}}